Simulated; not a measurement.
{"formula": "V3Ru3Rh2", "space_group": "Pmmm", "property": "plasma frequency and Fermi velocity", "method": {"name": "r²SCAN", "program": "The DFT code and BoltzTraP2 26.3.1", "known_error": "In our tests on 28 metals, its plasma frequencies missed the measured ones by 13% in the median and were mostly too high, most of all in the magnets Fe and FeSn, at 1.7 and 2.6 times the measured."}, "notes": ["BoltzTraP2 interpolated the bands from 774 irreducible k-points. The sums over the Fermi surface are at 300 K, without spin–orbit coupling. The plasma frequency is Drude's, unscreened. All electrons are taken to have one mean free path λ, which isn't calculated. Correlations that make electrons heavier are left out.", "These are the figures of the magnetic order that is given, and can change much with that order."], "caution": "The crystal's structure or ground state is in some doubt; see the notes after the results.", "structure": {"cell": {"a": 3.628, "b": 3.813, "c": 7.815}, "sites": [["V", "1a", 0, 0, 0], ["V", "2r", 0, 0.5, 0.2662], ["Ru", "1c", 0, 0, 0.5], ["Ru", "1f", 0.5, 0.5, 0], ["Ru", "1h", 0.5, 0.5, 0.5], ["Rh", "2s", 0.5, 0, 0.2502]], "relaxed_in": "r²SCAN", "starting_structure": "a calculated one from the Alexandria database"}, "values": {"plasma_frequency_eV": 5.39, "rms_fermi_velocity_1e5_m_per_s": 4.02, "resistivity_times_mean_free_path_1e-16_ohm_m2": 7.57, "lowest_plasma_frequency_eV": 4.71, "highest_plasma_frequency_eV": 5.84, "resistivity_times_mean_free_path_along_best_axis_1e-16_ohm_m2": 6.64, "resistivity_times_mean_free_path_along_worst_axis_1e-16_ohm_m2": 9.77, "spin_polarisation_of_current_percent": 3}, "ground_state": {"method": "r²SCAN", "program": "dft", "energy_above_hull_meV_per_atom": 95, "magnetic_order": "ferromagnetic", "kind_of_order_is_decided_in_this_method": false}, "notes_on_the_results": {"notes": ["The plasma frequency is 5.84 eV along b, 5.55 along a and 4.71 along c, with a root mean square of 5.39.", "The resistivity times λ is 6.64 × 10⁻¹⁶ Ω m² along b, 6.97 along a and 9.77 along c, with a harmonic mean of 7.57.", "The mean plasma frequency is 3.86 eV for the majority spin and 3.76 eV for the minority spin, which add in squares. In these sums the two spins have 0.57 and 0.35 states per eV and atom, with root-mean-square velocities of 3.66 and 4.54 × 10⁵ m/s. With one relaxation time, the current's spin polarisation is 3%, in favour of the majority spin.", "The remaining notes are on the crystal's structure and ground state.", "The magnetic order is undecided, since the lowest states are too close to rank with confidence. DFT often gives a metal weak moments that the real one lacks, so this one's may not be real."]}, "run_times": {"this_property": ["r²SCAN single point with band energies, 6 runs (8 atoms, 784 k-points, spin-polarised): from 20 s (bands at 320 k-points) to 36 s (bands at 387 k-points) on 16 vCPUs, summing to 2.7 min.", "BoltzTraP2, band interpolation and Boltzmann transport, 3 runs (8 atoms): from 12 s (22 bands, 774 irreducible k-points) to 13 s (21 bands, 320 irreducible k-points) on 4 vCPUs (AMD EPYC), summing to 38 s.", "Together these used 46 vCPU-minutes."]}}